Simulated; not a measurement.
{"material": "P-62m TaN(10-10) on Pnma Ni₂Si(100)", "family": "joints between two conductors", "design": {"substrate": "Ni2Si", "film": "TaN", "fit": 1}, "method": "One abrupt interface between two stoichiometric slabs in vacuum, at 0 K, with the film strained to the substrate. Indices are on the axes of each space group's standard setting. Each crystal was relaxed beforehand in r²SCAN+rVV10 in VASP. The learned potential PET-MAD ranked its faces and endings, and with D3 chose the arrangement, and but for magnetic metals and some other magnets set the film's thinning and inner displacements and each slab's far face, which DFT holds as they are. r²SCAN+rVV10 in our DFT code (PAW, 480 eV, dipole correction) relaxed up to 6 Å on each side of the interface, and the same atoms of each slab alone, for up to three pairs of endings. The values are those of the pair with the highest work of separation less the cost of its two cuts, which is the potential's less what the bare slabs gain in DFT.", "check_against_measurements": {"summary": "The works were compared with published values for 30 pairs. The 6 pairs of solid elements, whose values rest on estimated surface energies, were 0.27 J/m² off (root mean square), but the 24 of a metal on a carbide, nitride or boride, mostly measured as liquid drops and then raised by 28% (the median by which the solid metals' calculated surface energies exceed their liquids' measured surface tensions), were 1.3 J/m² too high on average, and their differences hardly beat predicting none (1.15 against 1.26 J/m²). The work functions of 41 faces, nearly all of elements, were 0.31 eV off, and 0.11 eV too low on average. Works between other compounds, and the distance, are unchecked. About a fifth of the library was added after this comparison: most of its magnets, ordered alloys and semimetals, every crystal of over 24 atoms, and those with Pr, Nd or a noble gas.", "properties": {"work of separation": {"bar": "missed, with an error in a change of 1.18 J/m², against a bar of 0.45 and 1.44 for predicting no change", "least_change_taken_as_resolved": "1.45 J/m²"}, "contact potential": {"bar": "missed, with an error in a change of 0.41 eV, against a bar of 0.30 and 0.82 for predicting no change", "least_change_taken_as_resolved": "0.45 eV"}}}, "warnings": ["Nothing tests how far the two crystals would react in time, or whether this interface could be grown. Other faces, endings or oxygen contents can give very different values."], "caution": "Some of these results are doubtful; see the notes after them.", "substrate": {"formula": "Ni2Si", "space_group": "Pnma", "lattice_lengths_A": [4.913, 3.698, 6.996], "face": "(100)", "cells_in_the_ending": 1, "outer_planes_before_relaxing": "Ni, Ni at 0.4 Å, NiSi at 1.1 Å, NiSi at 1.7 Å", "on_the_relaxed_bare_face": "each element's outermost atom lies at a depth of 0.0 Å for Ni and 0.8 Å for Si", "bare_work_function_eV": 4.57}, "film": {"formula": "TaN", "space_group": "P-62m", "lattice_lengths_A": [5.193, 5.193, 2.905], "face": "(10-10)", "cells_in_the_ending": 1, "outer_planes_before_relaxing": "TaN, TaN at 1.6 Å, TaN at 2.9 Å", "on_the_relaxed_bare_face": "each element's outermost atom lies at a depth of 0.0 Å for Ta and 0.1 Å for N", "note": "The lattice lengths are the unstrained crystal's, and the bare levels the strained film's.", "bare_work_function_eV": 3.85}, "fit": "5 cells of TaN(10-10) on 3 of Ni₂Si(100), with [1-216] along [011], in 77.6 Å² and 180 atoms; the film is strained by +3.3% and −0.4% in the plane and −1.3% along its normal", "values": {"work_of_separation_J_per_m2": 3.74, "shortest_distance_across_A": 1.86, "contact_potential_eV": -0.73}, "standard_errors": {"work_of_separation_J_per_m2": 0.09, "contact_potential_eV": 0.13}, "definitions": {"work_of_separation_J_per_m2": "The energy to part the interface into two relaxed slabs, with the film still strained.", "shortest_distance_across_A": "The shortest distance between an atom of the substrate and one of the film.", "contact_potential_eV": "The film's work function less the substrate's, on the bare faces that join.", "standard_errors": "Rough allowances for tied endings, a field in a slab, charge in r²SCAN's bands or a semimetal's gap on the k-mesh. They aren't statistical, and leave out the method's own error."}, "search": ["the learned potential PET-MAD, with D3's dispersion, relaxed 126 placings of 9 pairs of endings, and has a work of separation of 4.00 J/m² for this one", "Ni₂Si ends, before relaxing and in one cell of its face, in Ni, Ni at 0.4 Å, NiSi at 1.1 Å, NiSi at 1.7 Å", "TaN ends, before relaxing and in one cell of its face, in TaN, TaN at 1.6 Å, TaN at 2.9 Å"], "other_endings": ["in the same DFT with Ni₂Si ending in Ni, NiSi at 0.7 Å, NiSi at 1.3 Å, Ni at 2.0 Å, which ranks 0.09 J/m² behind: contact potential −0.98 eV and work of separation 3.57 J/m², with a bare work function of 4.82 eV for Ni₂Si and N–Ni nearest across (its joined cell's furthest atom, of Ni, moved 1.00 Å)", "in the same DFT with Ni₂Si ending in Ni, NiSi at 0.7 Å, NiSi at 1.3 Å, Ni at 2.0 Å and TaN ending in TaN, TaN at 1.4 Å, TaN at 3.0 Å, which ranks 0.18 J/m² behind: contact potential −0.18 eV and work of separation 3.37 J/m², with a bare work function of 4.82 eV for Ni₂Si, a bare work function of 4.65 eV for TaN and N–Ni nearest across (its joined cell's furthest atom, of Ni, moved 1.22 Å; less sure, for a rearranged joined cell)", "another pair of endings ties with the first, in this ranking or in the potential's alone, so its values could have come first"], "bonding": "shortest distance across 1.86 Å (N–Ni, the film's atom first); contacts within 1.17 times their covalent radii and 0.7 Å of both atoms' shortest: N–Ni 6.4 per nm² at 1.86–2.01 Å, Ta–Ni 12.9 per nm² at 2.36–3.24 Å, Ta–Si 7.7 per nm² at 2.69–3.06 Å", "structure": {"cell_A": [[3.698, 6.996, 0.0], [-7.396, 6.996, 0.0], [0.0, 0.0, 38.4]], "symbols": "Ni Si Si Ni Ni Ni Ni Si Si Ni Ni Ni Ni Si Si Ni Ni Ni Ni Si Si Ni Ni Ni Ni Si Si Ni Ni Ni Ni Si Si Ni Ni Ni Ni Si Si Ni Ni Ni Ni Si Si Ni Ni Ni Ni Si Si Ni Ni Ni Ni Si Si Ni Ni Ni Ni Si Si Ni Ni Ni Ni Si Si Ni Ni Ni Ni Si Si Ni Ni Ni Ni Si Si Ni Ni Ni Ni Si Si Ni Ni Ni Ta N N Ta Ta N Ta N N Ta Ta N Ta N N Ta Ta N Ta N N Ta Ta N Ta N N Ta Ta N Ta N N Ta Ta N Ta N N Ta Ta N Ta N N Ta Ta N Ta N N Ta Ta N Ta N N Ta Ta N Ta N N Ta Ta N Ta N N Ta Ta N Ta N N Ta Ta N Ta N N Ta Ta N Ta N N Ta Ta N", "substrate_atoms": 90, "positions_from_the_learned_potential_A": [[-2.77, 7.45, 7.0], [-2.77, 9.73, 7.09], [-4.62, 6.28, 7.47], [-0.92, 10.98, 7.6], [-0.92, 8.61, 8.16], [-2.77, 12.43, 8.56], [-2.77, 10.05, 9.36], [-2.77, 7.74, 9.32], [-0.92, 11.26, 9.87], [-4.62, 6.56, 9.95], [-0.93, 8.96, 10.66], [-2.77, 11.97, 11.06], [-2.77, 7.41, 11.63], [-2.77, 9.7, 11.84], [-4.62, 6.2, 12.24], [-0.92, 10.91, 12.43], [-0.92, 8.44, 13.06], [-2.78, 12.43, 13.49], [-2.75, 10.0, 14.07], [-2.71, 7.76, 14.29], [-0.95, 11.23, 14.76], [-4.61, 6.6, 14.64], [-0.93, 8.98, 15.58], [-2.92, 11.63, 15.97], [-2.79, 7.4, 16.54], [-2.76, 9.53, 17.25], [-4.66, 6.06, 16.75], [-0.92, 10.81, 17.29], [0.52, 7.86, 18.68], [-2.58, 12.57, 18.13], [-6.47, 7.45, 7.0], [0.92, 2.73, 7.09], [2.77, 6.28, 7.47], [-4.62, 10.98, 7.6], [-4.62, 8.61, 8.16], [0.93, 5.44, 8.56], [0.92, 3.05, 9.36], [-6.47, 7.74, 9.32], [-4.62, 11.26, 9.87], [2.77, 6.56, 9.95], [-4.62, 8.96, 10.66], [0.92, 4.97, 11.06], [-6.47, 7.41, 11.63], [0.92, 2.7, 11.84], [2.77, 6.2, 12.24], [-4.62, 10.91, 12.43], [-4.59, 8.49, 13.07], [0.9, 5.48, 13.52], [0.94, 3.01, 14.09], [-6.5, 7.74, 14.1], [-4.64, 11.21, 14.63], [2.77, 6.51, 14.82], [-4.56, 9.1, 15.69], [1.04, 4.74, 16.02], [-6.45, 7.36, 16.3], [0.93, 2.59, 17.06], [2.8, 6.01, 17.08], [-4.67, 10.74, 17.81], [-4.85, 7.93, 18.16], [0.92, 5.34, 18.45], [0.92, 7.45, 7.0], [-2.77, 2.73, 7.09], [-0.92, 6.28, 7.47], [-0.92, 3.98, 7.6], [-0.92, 1.61, 8.16], [-2.77, 5.44, 8.56], [-2.77, 3.05, 9.36], [0.93, 7.74, 9.32], [-0.92, 4.26, 9.87], [-0.92, 6.56, 9.95], [-0.93, 1.97, 10.66], [-2.77, 4.97, 11.06], [0.92, 7.41, 11.63], [-2.77, 2.7, 11.84], [-0.92, 6.2, 12.24], [-0.92, 3.92, 12.43], [-0.96, 1.46, 13.03], [-2.73, 5.5, 13.48], [-2.8, 3.04, 14.1], [0.91, 7.75, 14.23], [-0.89, 4.24, 14.74], [-0.92, 6.5, 14.98], [-0.93, 2.05, 15.43], [-2.76, 4.88, 15.91], [0.98, 7.28, 16.41], [0.96, 9.55, 16.98], [-0.95, 6.37, 17.36], [-0.93, 3.93, 17.41], [-0.82, 1.29, 17.67], [-3.13, 5.58, 18.21], [-0.36, 1.16, 31.36], [-2.15, 2.18, 31.4], [-1.0, 8.49, 30.47], [0.93, 7.51, 30.14], [-0.52, 2.62, 28.62], [1.17, 9.07, 28.66], [0.98, 7.52, 27.16], [-0.95, 8.5, 26.9], [-2.06, 2.2, 25.93], [-1.6, 6.83, 25.68], [0.57, 8.92, 24.22], [-1.41, 8.39, 24.19], [-0.12, 1.23, 22.7], [-2.07, 2.21, 22.53], [-1.02, 8.48, 21.42], [0.97, 7.53, 21.3], [-0.66, 2.65, 19.73], [1.17, 9.09, 19.93], [-3.32, 12.36, 31.36], [2.28, 6.38, 31.4], [-0.26, 5.69, 30.47], [1.67, 4.71, 30.14], [-7.18, 6.81, 28.62], [1.91, 6.27, 28.66], [1.72, 4.72, 27.16], [-0.21, 5.7, 26.9], [2.38, 6.4, 25.93], [-0.87, 4.03, 25.68], [1.33, 6.12, 24.21], [-0.66, 5.58, 24.21], [-3.09, 12.43, 22.69], [2.38, 6.4, 22.5], [-0.21, 5.71, 21.55], [1.73, 4.72, 21.22], [-3.67, 13.89, 19.76], [1.86, 6.26, 19.86], [-2.58, 9.56, 31.36], [-4.37, 10.58, 31.4], [0.48, 2.89, 30.47], [-4.99, 8.91, 30.14], [-2.74, 11.01, 28.62], [-4.75, 10.47, 28.66], [-4.94, 8.92, 27.16], [0.53, 2.9, 26.9], [-4.28, 10.6, 25.93], [-0.13, 1.24, 25.68], [-5.32, 10.32, 24.2], [0.09, 2.78, 24.19], [-2.37, 9.62, 22.69], [-4.29, 10.59, 22.47], [0.51, 2.9, 21.43], [-4.92, 8.93, 21.17], [-2.72, 10.84, 19.72], [-4.65, 10.51, 19.8], [-1.84, 6.76, 31.36], [-3.63, 7.78, 31.4], [-6.18, 7.09, 30.47], [-4.25, 6.11, 30.14], [-2.0, 8.21, 28.62], [-4.01, 7.67, 28.66], [-4.2, 6.12, 27.16], [-6.13, 7.1, 26.9], [-3.54, 7.8, 25.93], [-3.08, 12.43, 25.68], [-4.59, 7.52, 24.2], [-6.57, 6.99, 24.18], [-1.63, 6.83, 22.72], [-3.57, 7.8, 22.48], [-6.17, 7.1, 21.4], [-4.17, 6.13, 21.21], [-2.01, 8.12, 19.62], [-3.94, 7.7, 19.82], [-1.1, 3.96, 31.36], [-2.89, 4.98, 31.4], [-1.74, 11.28, 30.47], [0.19, 10.31, 30.14], [-1.26, 5.41, 28.62], [-3.27, 4.88, 28.66], [-3.46, 3.33, 27.16], [-1.69, 11.3, 26.9], [-2.8, 5.0, 25.93], [-2.34, 9.63, 25.68], [-3.86, 4.72, 24.21], [-2.15, 11.18, 24.18], [-0.87, 4.02, 22.73], [-2.82, 5.01, 22.52], [-1.72, 11.3, 21.43], [-3.45, 3.33, 21.27], [-1.23, 5.37, 19.85], [-3.16, 4.85, 19.91]], "relaxed_positions_A": [[-2.77, 7.45, 7.0], [-2.77, 9.73, 7.09], [-4.62, 6.28, 7.47], [-0.92, 10.98, 7.6], [-0.92, 8.61, 8.16], [-2.77, 12.43, 8.56], [-2.77, 10.05, 9.36], [-2.77, 7.74, 9.32], [-0.92, 11.26, 9.87], [-4.62, 6.56, 9.95], [-0.93, 8.96, 10.66], [-2.77, 11.97, 11.06], [-2.77, 7.41, 11.63], [-2.77, 9.7, 11.84], [-4.62, 6.2, 12.24], [-0.92, 10.91, 12.43], [-0.92, 8.4, 13.11], [-2.79, 12.5, 13.51], [-2.76, 10.02, 14.07], [-2.73, 7.8, 14.39], [-0.94, 11.24, 14.77], [-4.62, 6.6, 14.7], [-0.96, 9.03, 15.61], [-2.89, 11.66, 15.98], [-2.8, 7.46, 16.62], [-2.78, 9.58, 17.3], [-4.67, 6.12, 16.81], [-0.89, 10.82, 17.34], [0.46, 7.86, 18.72], [-2.58, 12.53, 18.18], [-6.47, 7.45, 7.0], [0.92, 2.73, 7.09], [2.77, 6.28, 7.47], [-4.62, 10.98, 7.6], [-4.62, 8.61, 8.16], [0.93, 5.44, 8.56], [0.92, 3.05, 9.36], [-6.47, 7.74, 9.32], [-4.62, 11.26, 9.87], [2.77, 6.56, 9.95], [-4.62, 8.96, 10.66], [0.92, 4.97, 11.06], [-6.47, 7.41, 11.63], [0.92, 2.7, 11.84], [2.77, 6.2, 12.24], [-4.62, 10.91, 12.43], [-4.59, 8.46, 13.09], [0.9, 5.57, 13.55], [0.94, 3.06, 14.05], [-6.49, 7.81, 14.23], [-4.63, 11.25, 14.63], [2.77, 6.54, 14.89], [-4.61, 9.14, 15.7], [1.06, 4.68, 16.04], [-6.48, 7.38, 16.41], [0.91, 2.6, 17.18], [2.79, 6.01, 17.15], [-4.66, 10.78, 17.87], [-4.8, 8.07, 18.18], [0.86, 5.36, 18.48], [0.92, 7.45, 7.0], [-2.77, 2.73, 7.09], [-0.92, 6.28, 7.47], [-0.92, 3.98, 7.6], [-0.92, 1.61, 8.16], [-2.77, 5.44, 8.56], [-2.77, 3.05, 9.36], [0.93, 7.74, 9.32], [-0.92, 4.26, 9.87], [-0.92, 6.56, 9.95], [-0.93, 1.97, 10.66], [-2.77, 4.97, 11.06], [0.92, 7.41, 11.63], [-2.77, 2.7, 11.84], [-0.92, 6.2, 12.24], [-0.92, 3.92, 12.43], [-0.97, 1.42, 13.07], [-2.73, 5.56, 13.51], [-2.79, 3.08, 14.1], [0.9, 7.82, 14.39], [-0.89, 4.29, 14.74], [-0.94, 6.52, 15.04], [-0.88, 2.11, 15.48], [-2.77, 4.91, 15.96], [0.94, 7.19, 16.51], [0.94, 9.5, 16.97], [-1.01, 6.34, 17.44], [-0.97, 3.92, 17.43], [-0.88, 1.28, 17.73], [-3.17, 5.66, 18.29], [-0.35, 1.17, 31.42], [-2.14, 2.18, 31.46], [-0.99, 8.49, 30.53], [0.94, 7.51, 30.2], [-0.51, 2.62, 28.68], [1.18, 9.08, 28.72], [0.99, 7.53, 27.22], [-0.94, 8.5, 26.97], [-2.05, 2.21, 25.99], [-1.59, 6.84, 25.74], [0.6, 8.92, 24.28], [-1.41, 8.39, 24.26], [-0.13, 1.23, 22.76], [-2.06, 2.21, 22.57], [-1.0, 8.5, 21.49], [0.97, 7.54, 21.35], [-0.65, 2.63, 19.8], [1.16, 9.09, 19.97], [-3.31, 12.36, 31.42], [2.3, 6.38, 31.46], [-0.25, 5.69, 30.53], [1.68, 4.72, 30.2], [-7.17, 6.82, 28.68], [1.92, 6.28, 28.72], [1.73, 4.73, 27.22], [-0.2, 5.7, 26.97], [2.39, 6.4, 25.99], [-0.85, 4.04, 25.74], [1.35, 6.12, 24.26], [-0.66, 5.59, 24.27], [-3.08, 12.43, 22.75], [2.39, 6.4, 22.55], [-0.21, 5.72, 21.61], [1.73, 4.73, 21.28], [-3.67, 13.87, 19.81], [1.85, 6.26, 19.92], [-2.57, 9.56, 31.42], [-4.36, 10.58, 31.46], [0.49, 2.89, 30.53], [-4.98, 8.91, 30.2], [-2.73, 11.02, 28.68], [-4.74, 10.48, 28.72], [-4.93, 8.93, 27.22], [0.54, 2.91, 26.97], [-4.27, 10.6, 25.99], [-0.11, 1.24, 25.74], [-5.3, 10.32, 24.25], [0.09, 2.78, 24.26], [-2.36, 9.63, 22.75], [-4.27, 10.61, 22.52], [0.52, 2.9, 21.5], [-4.92, 8.93, 21.24], [-2.79, 10.84, 19.82], [-4.71, 10.49, 19.86], [-1.83, 6.76, 31.42], [-3.62, 7.78, 31.46], [-6.17, 7.09, 30.53], [-4.24, 6.12, 30.2], [-1.99, 8.22, 28.68], [-4.0, 7.68, 28.72], [-4.19, 6.13, 27.22], [-6.12, 7.1, 26.97], [-3.53, 7.8, 25.99], [-3.07, 12.43, 25.74], [-4.57, 7.53, 24.26], [-6.57, 6.99, 24.25], [-1.62, 6.84, 22.77], [-3.56, 7.81, 22.52], [-6.17, 7.11, 21.48], [-4.18, 6.14, 21.28], [-2.05, 8.12, 19.7], [-3.98, 7.67, 19.87], [-1.09, 3.97, 31.42], [-2.88, 4.98, 31.46], [-1.73, 11.29, 30.53], [0.2, 10.31, 30.2], [-1.25, 5.42, 28.68], [-3.26, 4.88, 28.72], [-3.45, 3.33, 27.22], [-1.68, 11.3, 26.97], [-2.79, 5.01, 25.99], [-2.33, 9.64, 25.74], [-3.84, 4.73, 24.27], [-2.14, 11.18, 24.25], [-0.87, 4.03, 22.78], [-2.8, 5.02, 22.56], [-1.7, 11.3, 21.51], [-3.45, 3.34, 21.32], [-1.27, 5.35, 19.93], [-3.2, 4.86, 19.97]], "largest_force_eV_per_A": 0.012}, "notes_on_the_results": {"warnings": ["The joined cell has rearranged, moving an atom of Ni in Ni₂Si by 1.7 Å, and another search could end elsewhere."]}, "run_times": ["structure search with the learned potential PET-MAD and D3 (180 atoms): 678 s on 16 vCPUs (AMD EPYC).", "r²SCAN+rVV10 relaxation of a slab in our DFT code, 7 runs (90 to 180 atoms): 60 to 819 s each on 16 vCPUs (AMD EPYC, Intel Xeon).", "r²SCAN+rVV10 single point of a slab in our DFT code, 7 runs (90 to 180 atoms): 43 to 685 s each on 16 vCPUs (AMD EPYC)."]}